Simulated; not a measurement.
{"formula": "V2PdPt", "space_group": "P4/mmm", "property": "Bader charges", "method": {"name": "r²SCAN, with Bader's analysis of the density", "program": "our DFT code", "known_error": "In our tests on over 100 crystals, our DFT code's and VASP's mean charges of an element differed by 0.01 e in the median, and by about 0.3 e at most, in perchlorates, where our DFT code's match a calculation with all the electrons."}, "notes": ["A Bader charge is not an oxidation state: in a salt it's usually smaller, and in an alloy it also counts how the atoms share the space.", "Our own script averages the atoms' charges, and gives any maximum of the density on a bond between two like atoms of a non-metal or metalloid to those atoms.", "Electrons between the atoms, as in an electride, count as an atom's unless the density has a maximum there.", "The values leave out spin–orbit coupling.", "The remaining notes are on the crystal's structure and ground state.", "r²SCAN can give a metal moments that are too large, or that the real one lacks, and can choose the wrong order."], "structure": {"cell": {"a": 3.834, "c": 3.865}, "sites": [["V", "2e", 0, 0.5, 0.5], ["Pd", "1a", 0, 0, 0], ["Pt", "1c", 0.5, 0.5, 0]], "relaxed_in": "r²SCAN", "starting_structure": "a calculated one from the Alexandria database"}, "values": {"mean_charges_e": {"V": 1.04, "Pd": -0.77, "Pt": -1.32}, "mean_basin_volumes_Å3": {"V": 10.3, "Pd": 16.6, "Pt": 19.7}}, "ground_state": {"method": "r²SCAN", "program": "our DFT code", "energy_above_hull_meV_per_atom": 59, "magnetic_order": "antiferromagnetic"}, "run_times": {"this_property": ["Our DFT code, r²SCAN single point with Bader charges (4 atoms, 4,050 k-points, spin-polarised): 46 s on 16 vCPUs (AMD EPYC)."]}}